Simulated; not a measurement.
{"site": "one of the stack's own In–O bonds", "place": "1.7 Å into the amorphous In₃GaZn₂O₈ from interface 1, amorphous In₃GaZn₂O₈ under amorphous Al₂O₃", "stack": "amorphous Al₂O₃ on amorphous In₃GaZn₂O₈", "series": ["the reactions of one bond (at In40–O105, one of the stack's own In–O bonds) in a stack of amorphous Al₂O₃ on amorphous In₃GaZn₂O₈, by the reagent", "the step X–Y + H₂ → X–H + H–Y (X and Y are the bond's own atoms), at the bonds of one interface in a stack of amorphous Al₂O₃ on amorphous In₃GaZn₂O₈, at interface 1, amorphous In₃GaZn₂O₈ under amorphous Al₂O₃"], "model": "The clean cell has 270 atoms and is 11.0 × 11.0 Å in the plane. It repeats 15 Å of amorphous In₃GaZn₂O₈ and 12 Å of amorphous Al₂O₃, with no vacuum. The periodic stack has 15 Å of amorphous In₃GaZn₂O₈ and 12 Å of amorphous Al₂O₃, with two abrupt interfaces and no hydrogen. Both glasses were melted and quenched together, with walls to keep their cations from mixing, on the learned potential NEP89, and then annealed on the learned potential PET-MAD, while a restraint kept the layers from polarising along the normal. This one was chosen from 8 that r²SCAN relaxed, by their energies, gaps, built-in fields and odd coordinations. It was quenched as InGaZnO₄, and In then replaced half of the Ga, evenly in depth and on the sites with more neighbours. r²SCAN aged it by keeping whichever of 882 local disturbances lowered it, and relaxed its atoms and its period at a fixed area. The glass rearranged on that replacement, with atoms moving by up to 2.1 Å, so a site may have other neighbours than in the InGaZnO₄ stack. It is one model of many possible local structures.", "method": "Plane-wave PAW DFT in our DFT code, with waves that fade out about a cutoff of 510 eV and end at 561, the one k-point (¼, ¼, ¼) and 0.01 eV of Gaussian smearing. A model of springs sketched routes for this step, with its possible partners and the sides from which they meet. PET-MAD and another learned potential followed those, and proposed 2 routes. The meta-GGA r²SCAN took a single point at each one's top, and relaxed the ends of each, with all atoms free in a fixed lattice. It ran a climbing-image nudged elastic band of five inner images on 2 of them, and the one with about the lowest top is given, with a preference for the named bonds and for low ends. The screened hybrid HSE06 then relaxed that route's ends and band again. The values in the double range-separated hybrid HISS are single points on HSE06's structures. The values in r²SCAN+rVV10 and the GGA RPBE are single points on r²SCAN's structures. The periodic images of each stage's fitted dipole are removed by this study's own model of layered dielectrics. Every functional's start, top and end were solved with a search for lower electronic states. This is one step at one site of one model, and another mechanism can be lower. The energies have no vibrations, tunnelling or temperature.", "known_errors": "Against 10 measured activation energies of H₂'s reaction with dangling bonds and of the H's loss, with zero-point terms, HSE06 was 0.35 eV off on average (16% of their size). That missed our marks, but beat predicting no change between like cases. The others' mean misses were: HISS 0.36 eV (17%), r²SCAN 0.39 eV (18%). At the Si and Ge of a channel, its barriers counted from H₂ in the gas were on average 0.33 eV too low (21%), and its energies to free an H atom 0.48 eV too high (18%). Some of the measured barriers count from H₂ dissolved in the oxide, which could move that first error by 0.1 eV (6%) either way. Those are all in Si, SiGe, SiC or SiO₂, and no other material's, passivant's or step's energy was checked. In 162 cases drawn at random, a wider search from another seed found a top over 0.1 eV lower in r²SCAN for 11, by up to 1.05 eV (65% of its barrier). In 124 cases, VASP's r²SCAN barrier on the same structures differed by 0.01 eV on average (0.9%).", "notes": ["In r²SCAN an atom over 5 Å away moves by over 0.4 Å between the ends, so the energies may include a change in the stack itself.", "In r²SCAN the end lies under 0.03 eV below the top, and so is hardly a minimum.", "The two paths differ in whether Al170–O222 changes, so some of the functionals' spread may come from that.", "In RPBE the top's final energy lies 0.02 eV under an end's, which stands for it."], "conventions": "The reaction energy is the end's less the start's. Each is this route's own local minimum, with the reactants or the products side by side, and their lowest form can lie well under it. Atoms keep their numbers in the clean stack, but for added ones and the site's own H, which follow those, and z runs across the layers. Each near atom is given in one periodic image, so a bond may cross the cell's edge. An IAO charge is an atom's charge in our DFT code's intrinsic atomic orbitals.", "bonds_in_HSE06": {"broken": ["O105–Al153", "H271–H272"], "formed": ["O97–Al187", "O105–H272", "Al165–O222"]}, "reverse_barrier_eV": {"HSE06": 0.07, "HISS": 0.12, "r²SCAN": 0.01, "r²SCAN+rVV10": 0.01, "RPBE": 0.0}, "eV over the neutral site alone and H₂ in the gas": {"start": {"HSE06": 0.99, "HISS": 0.98, "r²SCAN": 0.88, "r²SCAN+rVV10": 0.75, "RPBE": 1.26}, "top": {"HSE06": 1.45, "HISS": 1.51, "r²SCAN": 1.39, "r²SCAN+rVV10": 1.26, "RPBE": 1.82}, "end": {"HSE06": 1.37, "HISS": 1.39, "r²SCAN": 1.38, "r²SCAN+rVV10": 1.25, "RPBE": 1.82}}, "agreement_of_the_functionals": {"spread_of_the_barrier": "0.12 eV, or 27% of HSE06's barrier", "all_give_the_reaction_energy_one_sign": true}, "paths": {"HSE06": {"distance_along_it_angstrom": [0.0, 0.36, 0.75, 1.08, 1.46, 1.83, 2.48], "uncorrected_energy_eV": [0.0, 0.0, 0.02, 0.09, 0.24, 0.45, 0.38], "lengths_angstrom": {"In40–O105": [3.35, 3.34, 3.38, 3.39, 3.31, 3.13, 3.1], "In40–H271": [2.05, 2.06, 2.05, 2.02, 1.92, 1.8, 1.74], "O97–Al187": [2.4, 2.2, 2.07, 2.07, 2.06, 2.05, 2.03], "O105–Al153": [1.99, 1.99, 1.99, 2.01, 2.17, 2.42, 2.63], "O105–H272": [2.33, 2.32, 2.1, 1.87, 1.6, 1.2, 1.01], "Al165–O222": [2.56, 2.32, 2.18, 2.19, 2.18, 2.18, 2.17], "H271–H272": [0.76, 0.76, 0.76, 0.76, 0.79, 0.99, 1.36]}}, "r²SCAN": {"distance_along_it_angstrom": [0.0, 0.21, 0.79, 1.21, 1.62, 2.04, 2.43], "uncorrected_energy_eV": [0.0, 0.0, 0.03, 0.11, 0.29, 0.51, 0.5], "lengths_angstrom": {"In40–O105": [3.36, 3.35, 3.37, 3.4, 3.31, 3.13, 3.09], "In40–H271": [2.06, 2.07, 2.06, 2.02, 1.92, 1.79, 1.76], "O97–Al187": [2.51, 2.4, 2.14, 2.09, 2.08, 2.07, 2.06], "O105–Al153": [1.98, 1.98, 1.99, 2.01, 2.19, 2.47, 2.61], "O105–H272": [2.34, 2.33, 2.17, 1.88, 1.59, 1.15, 1.05], "Al165–O222": [2.76, 2.66, 2.32, 2.26, 2.24, 2.23, 2.22], "Al170–O222": [2.23, 2.33, 2.59, 2.63, 2.64, 2.65, 2.66], "H271–H272": [0.76, 0.76, 0.76, 0.76, 0.79, 1.04, 1.23]}}}, "hydrogen's_vibrations_in_r²SCAN": {"moving_atoms_with_all_others_held": ["H271", "H272"], "harmonic_modes_per_cm": {"start": [423, 532, 579, 932, 1094, 4094], "top": [517, 674, 1205, 1299, 1602, 1778], "end": [512, 863, 1053, 1322, 1743, 2247], "H₂ in the gas": [4437]}, "note": "The top's unstable mode needs atoms that are held here, so it isn't among these, and the top's zero-point term keeps a mode too many.", "zero_point_energy_to_add_eV": {"barrier": {"H": -0.036, "D": -0.025}, "top_over_H₂_in_the_gas": {"H": 0.16, "D": 0.12}, "reverse_barrier": {"H": -0.041, "D": -0.029}, "reaction_energy": {"H": 0.005, "D": 0.004}}}, "electrons_in_HSE06": {"gap of amorphous In₃GaZn₂O₈, eV": 2.26, "start": {"iao_charges": {"H271": 0.04, "H272": 0.07, "In40": 1.22, "O105": -0.92}}, "top": {"iao_charges": {"H271": -0.17, "H272": 0.26, "In40": 1.13, "O105": -0.83}, "localised orbitals over the valence edge of amorphous In₃GaZn₂O₈": [{"eV": 0.2, "spin": "both", "filling": 1.0, "largest_shares": {"H271": 0.23, "O105": 0.11, "O246": 0.08, "O90": 0.08}}]}, "end": {"iao_charges": {"H271": -0.21, "H272": 0.36, "In40": 1.04, "O105": -0.79}, "localised orbitals over the valence edge of amorphous In₃GaZn₂O₈": [{"eV": 0.44, "spin": "both", "filling": 1.0, "largest_shares": {"H271": 0.31, "O90": 0.12, "O103": 0.07, "O246": 0.07}}]}}, "ends_in_HSE06": {"start": [{"atom": "H271", "bonds_angstrom": {"H272": 0.759, "In40": 2.054}, "bond_angles_degrees": [83.8]}, {"atom": "H272", "bonds_angstrom": {"H271": 0.759}}, {"atom": "In40", "bonds_angstrom": {"H271": 2.054, "O78": 2.057, "O130": 2.09, "O246": 2.158, "O103": 2.186, "O90": 2.205}}, {"atom": "O105", "bonds_angstrom": {"Al149": 1.742, "Al169": 1.753, "Al153": 1.986}, "bond_angles_degrees": [93.5, 122.0, 124.6]}], "end": [{"atom": "H271", "bonds_angstrom": {"In40": 1.744}}, {"atom": "H272", "bonds_angstrom": {"O105": 1.008}}, {"atom": "In40", "bonds_angstrom": {"H271": 1.744, "O78": 2.068, "O130": 2.18, "O103": 2.24, "O90": 2.251, "O246": 2.277}}, {"atom": "O105", "bonds_angstrom": {"H272": 1.008, "Al169": 1.779, "Al149": 1.781}, "bond_angles_degrees": [97.8, 109.0, 135.0]}]}, "near_atoms_in_HSE06_angstrom": {"start": {"H272": [0.58, 0.61, -0.56], "H271": [-0.02, 0.89, -0.92], "O105": [-0.23, -0.53, 1.29], "In40": [0.11, -0.83, -2.03], "Al169": [-0.67, 1.12, 1.68], "Al149": [-1.34, -1.74, 0.72], "O119": [-0.81, 2.28, 0.33], "O246": [1.46, -1.95, -0.77], "O268": [2.05, 1.53, 0.44], "O130": [-1.51, -1.67, -1.02], "Zn47": [2.39, -1.56, 0.79], "O254": [0.57, 1.12, 2.89], "O103": [1.92, 0.24, -2.62], "Al153": [0.83, -0.77, 2.96], "O204": [-0.51, -3.2, 1.21], "O90": [-0.79, 0.86, -3.11], "In12": [1.05, 3.4, 0.1], "O113": [-2.27, 1.25, 2.41], "In3": [3.1, 1.46, -1.3], "O134": [-2.96, -1.47, 1.41], "O82": [-0.87, -1.77, 3.56], "O78": [0.49, -2.45, -3.25], "Ga18": [1.7, -3.35, -1.99], "Zn41": [1.0, 1.49, -3.83], "Al165": [-3.66, -2.07, 9.36], "O222": [-2.4, -0.06, 10.31], "O97": [-3.08, -2.57, 10.99], "Al187": [-4.02, -4.75, 10.64]}, "top, those over 0.1 Å from the start": {"H272": [0.0, 0.0, 0.0], "H271": [0.13, 0.55, -0.81], "O105": [-0.36, -0.45, 1.06], "Al149": [-1.41, -1.81, 0.68], "O130": [-1.55, -1.79, -1.05], "O254": [0.56, 0.99, 2.88], "Al153": [0.92, -0.82, 3.08], "O90": [-0.84, 0.82, -3.29], "O82": [-0.79, -1.72, 3.5], "Al165": [-3.6, -1.91, 9.4], "O222": [-2.62, -0.13, 10.18], "Al187": [-3.88, -4.52, 10.67]}, "end, those over 0.1 Å from the start": {"H272": [-0.07, -0.07, 0.11], "H271": [-0.07, 0.71, -1.0], "O105": [-0.44, -0.41, 0.98], "In40": [-0.01, -0.67, -2.07], "Al169": [-0.72, 1.17, 1.76], "Al149": [-1.44, -1.85, 0.66], "O119": [-0.83, 2.31, 0.43], "O246": [1.45, -1.81, -0.74], "O130": [-1.56, -1.83, -1.07], "O254": [0.56, 0.93, 2.88], "O103": [1.92, 0.26, -2.73], "Al153": [0.98, -0.85, 3.15], "O90": [-0.91, 0.78, -3.54], "In12": [1.03, 3.31, 0.1], "O134": [-2.95, -1.54, 1.52], "O82": [-0.76, -1.71, 3.5], "O78": [0.42, -2.33, -3.23], "Ga18": [1.62, -3.17, -1.96], "Zn41": [0.97, 1.46, -3.93], "Al165": [-3.59, -1.9, 9.4], "O222": [-2.62, -0.13, 10.18], "Al187": [-3.86, -4.5, 10.68]}}, "other_routes_in_r²SCAN": ["Its top lies 0.01 eV over the given one's, and in it O246–H272 also forms and O105–H272 doesn't change as named."], "run_times": ["r²SCAN relaxation in our DFT code (270 atoms): 64 s on 16 vCPUs (AMD EPYC).", "r²SCAN single point with a search for lower states in our DFT code, 4 runs (270 to 272 atoms): 129 to 234 s each on 16 vCPUs (AMD EPYC).", "sketches of the reaction's routes from a model of springs: 5 s on 2 vCPUs (AMD EPYC).", "searches for saddles and their ends with a learned potential, and not DFT (272 atoms): 29 s on one shared H100.", "r²SCAN single point in our DFT code, 2 runs (272 atoms): 47 to 80 s each on 16 vCPUs (AMD EPYC).", "r²SCAN relaxation of a reaction's end in our DFT code, 4 runs (272 atoms): 104 to 205 s each on 16 vCPUs (AMD EPYC, Intel Xeon).", "search of the reaction's routes with the learned potential PET-MAD (272 atoms): 452 s on 16 vCPUs (Intel Xeon).", "r²SCAN elastic band in our DFT code, 2 runs (272 atoms): 1,222 to 1,662 s each on 16 vCPUs (AMD EPYC).", "HSE06 relaxation in our DFT code (270 atoms): 32 s on one H200.", "HSE06 single point with a search for lower states in our DFT code (270 atoms): 598 s on 32 vCPUs (AMD EPYC).", "HSE06 relaxation of a reaction's end in our DFT code, 2 runs (272 atoms): 19 s each on one H100.", "HSE06 elastic band in our DFT code (272 atoms): 112 s on one H100.", "HSE06 single point with a search for lower states in our DFT code (272 atoms): 40 s on one H100.", "HSE06 single point with a search for lower states in our DFT code, 2 runs (272 atoms): 36 to 45 s each on one H200.", "HISS single point with a search for lower states in our DFT code, 3 runs (272 atoms): 53 to 58 s each on one H200.", "HISS single point with a search for lower states in our DFT code (270 atoms): 909 s on 32 vCPUs (Intel Xeon).", "RPBE single point with a search for lower states in our DFT code, 4 runs (270 to 272 atoms): 128 to 171 s each on 16 vCPUs (AMD EPYC, Intel Xeon).", "r²SCAN+rVV10 single point with a search for lower states in our DFT code, 4 runs (270 to 272 atoms): 121 to 184 s each on 16 vCPUs (AMD EPYC).", "r²SCAN displacements of hydrogen in our DFT code, 3 runs (272 atoms): 259 to 430 s each on 16 vCPUs (AMD EPYC)."]}